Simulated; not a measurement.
{"molecule": "WCl4(NH2)", "what": "The cross section and rate for the ionisation of amidotetrachlorotungsten by electrons, with its polarisability, in the gas", "formula": "H2Cl4NW", "ligands": {"NH2": "amido"}, "about": "Each species is calculated as one molecule in vacuum, in its lowest form found. Molecules are chosen to fill series, and some have never been made.", "series": ["The ions of MCl4(NH2), in the gas", "The ions of WCl4X, in the gas", "The ions of WClₙ(NH2), in the gas"], "method": {"structure": "The lowest form found of the neutral, a doublet, from starts that the learned potential OrbMol-v2 proposed. It was relaxed in ωB97X-D3(BJ), in PySCF.", "cross_section": "The binary-encounter-Bethe (BEB) model of Kim and Rudd (Phys. Rev. A 50, 3954), a formula with no fitted constant, on the binding and kinetic energies of Hartree–Fock orbitals from PySCF 2.15.1. Those are in def2-TZVP. The level with the largest share (87%) of the orbital that ωB97X-D3(BJ)'s ion lacks is moved to ωB97M-V's vertical ionisation energy, as is any that lies above that, and the others keep Hartree–Fock's energies, which are often too deep. The rates depend strongly on those levels, so they're rougher than the peak. It's the total over all the ions that a collision gives, but leaves out excitation followed by autoionisation. Orbitals of like energies are listed together. Atoms beyond Ne have that basis uncontracted, and SBKJC core potentials, after Huo and Kim (Chem. Phys. Lett. 319, 576). Ionisation from those cores is left out.", "on_G₀W₀'s_levels": "The same sum, on ωB97X-D3(BJ)'s orbitals in that basis, with their binding energies from PySCF's G₀W₀ (density-fitted, by analytic continuation), and with no level moved. Each estimates a band of the photoelectron spectrum, without spin–orbit coupling, though beyond about 20 eV a real band often breaks up into satellites. Levels that DFT puts deeper than 40 eV only keep DFT's energies, and are marked so. A level's make-up is Löwdin's, in the free atoms' orbitals. Each spin has levels of its own, which only roughly stand for the ion's multiplets.", "dipole_and_polarisability": "ωB97M-V without its VV10 term, in PySCF, with all electrons in x2c-TZVPPall and diffuse functions. The polarisability is the electronic part alone, from the dipole in small static fields."}, "checks_against_measurements": ["On 1 measured peak cross section of a transition metal's compound, BEB on Hartree–Fock's levels is off by 0.30 Å² (2.0%), but that is too few to judge. BEB on G₀W₀'s levels is off by 9.7%.", "The rates, and the cross sections away from the peak, aren't checked.", "On 23 measured first photoelectron bands of transition metals' compounds (mostly closed shells), G₀W₀ is off by a mean of 0.25 eV (2.6%) and at most 0.7 eV, which passes the limit of 5% that was set beforehand. Their deeper levels aren't checked.", "On 16 measured polarisabilities (of hydrides, halides, three metallocenes and OsO4), ωB97M-V is off by a mean of 0.31 Å³ (3.6%), which passes the limit of 6% that was set beforehand, as do its trends. It had no case like this one, so this counts as unchecked."], "vertical_ionisation_energy_eV": {"ωB97M-V": 8.73, "PBE0-D3(BJ)": 8.47, "r²SCAN-D4": 8.22, "B2GP-PLYP-D3(BJ)": 8.29, "CCSD(T)": 8.47}, "Hartree–Fock_orbitals_[binding_eV,kinetic_eV,electrons]": [[10.9, 40.6, 1, "moved to the ionisation energy"], [11.9, 31.8, 1], [12.0, 25.6, 2], [12.3, 27.4, 2], [12.4, 24.6, 2], [12.8, 25.5, 2], [12.9, 29.5, 1], [13.0, 26.2, 1], [13.7, 27.9, 1], [14.0, 23.1, 3], [14.2, 26.4, 1], [14.3, 22.6, 1], [15.1, 21.4, 2], [15.4, 30.5, 2], [15.7, 27.9, 3], [16.2, 25.8, 2], [17.6, 43.0, 2], [20.1, 35.4, 2], [29.3, 15.8, 4], [30.2, 16.2, 4], [32.1, 50.4, 2], [56.5, 50.2, 2], [58.0, 50.2, 2], [59.1, 49.8, 2], [98.3, 36.9, 2], [425.0, 601.9, 2]], "BEB_cross_section_Å²": {"10 eV": 0.1, "12 eV": 0.266, "15 eV": 1.91, "20 eV": 6.26, "30 eV": 12.3, "50 eV": 17.2, "70 eV": 18.3, "100 eV": 17.8, "200 eV": 14.0, "500 eV": 8.19, "1000 eV": 4.95}, "its_peak": {"eV": 74, "Å²": 18.3}, "BEB_rate_coefficient_for_Maxwellian_electrons_m³_per_s": {"kT = 2 eV": {"value": 3.1e-16, "with_the_methods'_highest_and_lowest_ionisation_energies": [3.1e-16, 3.6e-16]}, "kT = 3 eV": {"value": 2.9e-15, "with_the_methods'_highest_and_lowest_ionisation_energies": [2.9e-15, 3.1e-15]}, "kT = 5 eV": {"value": 2.1e-14, "with_the_methods'_highest_and_lowest_ionisation_energies": [2.1e-14, 2.2e-14]}, "kT = 10 eV": {"value": 1.2e-13, "with_the_methods'_highest_and_lowest_ionisation_energies": [1.2e-13, 1.2e-13]}}, "on_G₀W₀'s_levels": {"G₀W₀_levels_[binding_eV,kinetic_eV,electrons,make-up]": [[8.6, 43.7, 1, "53% W 5d, 42% Cl 3p"], [11.1, 26.0, 2, "99% Cl 3p"], [11.1, 31.4, 2, "68% Cl 3p, 32% N 2p"], [11.4, 25.5, 3, "98% Cl 3p"], [11.7, 28.5, 2, "76% Cl 3p, 22% N 2p"], [11.8, 24.7, 1, "98% Cl 3p"], [12.0, 27.0, 1, "87% Cl 3p"], [12.4, 28.3, 1, "83% Cl 3p"], [12.9, 22.9, 3, "91% Cl 3p"], [12.9, 25.5, 2, "80% Cl 3p"], [13.3, 26.3, 1, "69% Cl 3p, 25% W 5d"], [13.8, 22.3, 2, "72% Cl 3p, 27% W 5d"], [14.1, 29.4, 3, "59% Cl 3p, 28% W 5d"], [14.3, 28.1, 1, "65% Cl 3p, 25% W 5d"], [14.7, 26.2, 2, "73% Cl 3p"], [15.7, 43.5, 2, "62% N 2p"], [18.1, 35.7, 2, "62% N 2p, 26% H 1s"], [24.6, 16.1, 4, "91% Cl 3s"], [25.3, 16.6, 4, "87% Cl 3s"], [27.6, 50.4, 2, "60% N 2s, 26% H 1s"], [51.6, 50.1, 4, "98% W 5p", "DFT's"], [52.2, 49.9, 2, "98% W 5p", "DFT's"], [87.7, 37.4, 2, "97% W 5s", "DFT's"], [393.6, 601.4, 2, "100% N 1s", "DFT's"]], "BEB_cross_section_Å²": {"10 eV": 0.109, "12 eV": 0.596, "15 eV": 3.36, "20 eV": 8.67, "30 eV": 15.5, "50 eV": 20.7, "70 eV": 21.6, "100 eV": 20.7, "200 eV": 16.1, "500 eV": 9.27, "1000 eV": 5.57}, "its_peak": {"eV": 70, "Å²": 21.6}, "BEB_rate_coefficient_for_Maxwellian_electrons_m³_per_s": {"kT = 2 eV": 5e-16, "kT = 3 eV": 4.4e-15, "kT = 5 eV": 3e-14, "kT = 10 eV": 1.6e-13}, "agreement": "Its first level, at 8.60 eV, is 1% below ωB97M-V's vertical ionisation energy without its spin–orbit shift. Its peak is 18% above that on Hartree–Fock's levels, and its rate at kT = 3 eV is 52% above theirs."}, "in_ωB97M-V": {"dipole_moment_D": 2.3, "mean_polarisability_Å³": 17.3}, "atoms_in_ωB97X-D3(BJ)_Å": "W 0.000 0.000 0.000; Cl 0.717 0.586 -2.052; Cl 0.951 1.892 0.925; Cl -1.147 -1.810 -0.865; Cl 0.986 -1.308 1.545; N -1.677 0.710 0.496; H -2.548 0.233 0.309; H -1.774 1.598 0.970", "run_times": ["ωB97X-D3(BJ) relaxations of a neutral species, with its vibrations, and its single points in four functionals and with spin–orbit coupling, and its ions at that structure, its Hartree–Fock orbitals and its dipole in small fields, in PySCF (8 atoms): 2,395 s on 8 vCPUs (AMD EPYC).", "ωB97X-D3(BJ) single points of a neutral and its cation, with the neutral's Hartree–Fock orbitals and G0W0 levels, in PySCF (8 atoms): 163 s on 8 vCPUs (Intel Xeon)."]}